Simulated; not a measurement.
{"formula": "Cu2Ga2TeS3", "space_group": "C2", "property": "point defect", "of": {"defect": "Ga vacancy"}, "method": {"name": "HSE06 supercell at one k-point, with the atoms held where r²SCAN left them after a search in PBEsol, and corrected for its size", "program": "VASP 6.6.1, with our DFT code for the band gap and the permittivities, and pydefect 0.10.1 for the correction"}, "notes": ["Charges from +3 to −3 were calculated, in a supercell of 48 atoms whose images lie 10.3 Å apart. There, at one mean-value k-point, away from Γ, VASP relaxed 47 defect structures with PBEsol, and then, with r²SCAN, the best at each charge that the defect held. A relaxation stops, often at its first step in the second functional, once it is predicted to gain under 4 meV more in the first or 8 meV in the second, and that gain is counted. One that runs out of steps may have up to 50 meV left. The size correction (after Kumagai and Oba) uses a static permittivity of 10.7 to 11.6 by axis.", "Each charge's spin was chosen at a k-point that splits degenerate levels, and in PBEsol unless another came close there, so a higher one may be the true one.", "The remaining notes are on the crystal's structure and ground state.", "r²SCAN puts Cu's and Ag's filled d levels too high, so such a compound's gap is typically 0.6 to 1.1 eV too narrow, and can close."], "caution": "Some of these results are doubtful; see the notes after them.", "structure": {"cell": {"a": 12.141, "b": 5.484, "c": 5.513, "beta": 116.31}, "sites": [["Cu", "4c", 0.1382, 0, 0.8629], ["Ga", "4c", 0.1301, 0.5417, 0.3961], ["Te", "2a", 0, 0.2593, 0], ["S", "2b", 0, 0.78, 0.5], ["S", "4c", 0.25, 0.2769, 0.746]], "relaxed_in": "r²SCAN", "starting_structure": "a calculated one from the Open Quantum Materials Database"}, "values": {"host_band_gap_eV": 1.77, "stable_charges": [0, -1, -2, -3], "transition_levels": [{"charges": "0/-1", "above_valence_band_eV": null, "below_conduction_band_eV": null}, {"charges": "-1/-2", "above_valence_band_eV": 0.66, "below_conduction_band_eV": 1.11}, {"charges": "-2/-3", "above_valence_band_eV": 1.25, "below_conduction_band_eV": 0.52}]}, "ground_state": {"method": "r²SCAN", "program": "our DFT code", "energy_above_hull_meV_per_atom": 42, "magnetic_order": "none"}, "notes_on_the_results": {"notes": ["VASP then ran HSE06 on six of the defect's structures and on the perfect cell, with the atoms held. Those are the states that were stable in r²SCAN or might become so, and the hybrid hasn't tested any other charge. The valence-band top is the perfect cell's highest level, moved by r²SCAN's step from its k-point to the true top, and the gap of 1.8 eV is HSE06's by our DFT code. These values leave out spin–orbit coupling, which narrows the ground state's gap by 0.02 eV.", "A carrier is widely spread in the hybrid. In so small a cell its exchange with itself and the size correction then make its level too deep, so that isn't settled. In our tests such acceptors came out 0.15 to 0.35 eV deeper than measured.", "As the Fermi level rises through the gap, the defect's charge goes from 0 to −1, then −2, then −3. (0/−1) isn't settled, and came out 0.31 eV above the valence-band top and 1.46 eV below the conduction-band bottom. (−1/−2) lies 0.66 eV above the valence-band top and 1.11 eV below the conduction-band bottom. (−2/−3) lies 1.25 eV above the valence-band top and 0.52 eV below the conduction-band bottom. No positive state was found to be stable in the gap.", "Counting from the valence-band top, the study from r²SCAN's energies, in the same gap, has (+2/+1) at 0.19 eV; (+1/−1) at 0.20 eV; (−1/−2) at 0.44 eV; (−2/−3) at 0.89 eV. Not all of that study's levels are settled.", "At a charge of −3, its 3 nearest S (at first 2.31 to 2.34 Å away) move by under 0.05 Å on average, and its nearest Te (at first 2.57 Å away) moves about 0.35 Å inwards. At a charge of −2, with one unpaired electron and 45% of the atoms' spin on one Te and one S, its 3 nearest S (at first 2.31 to 2.34 Å away) move by under 0.05 Å on average, and its nearest Te (at first 2.57 Å away) moves about 0.4 Å inwards. At a charge of −1, with two unpaired electrons and 50% of the atoms' spin on two Te, two S and one Cu, its 3 nearest S (at first 2.31 to 2.34 Å away) move about 0.05 Å outwards, and its nearest Te (at first 2.57 Å away) moves about 0.4 Å inwards. At a charge of 0, with three unpaired electrons and 40% of the atoms' spin on one Te, three S and one Cu, its 3 nearest S (at first 2.31 to 2.34 Å away) move about 0.05 Å outwards, and its nearest Te (at first 2.57 Å away) moves about 0.4 Å inwards.", "At a charge of 0 and −1 a carrier has a wide orbital, which in so small a cell gains up to 0.13 eV too much by exchange with itself, so it may be bound that much less.", "At a charge of 0 and −1 at least one starting structure didn't settle, or rearranged the whole cell, and is left out. At a charge of −1 or above, the vacancy's holes can bond the anions around it in many ways. So further starting structures brought those anions together, or moved one towards the empty site. The most promising new structures, if any, were also relaxed in r²SCAN, and count where it finds them clearly lower. A still lower one isn't ruled out.", "In r²SCAN another spin lay about as low at a charge of −1. The hybrid wasn't run with that spin, so such a charge may be more stable than it seems here."], "on_the_method": {"known_error": "This sort of defect wasn't checked systematically, but donors' levels deeper than 0.1 eV were 0.3 eV from measured ones on average, and anion vacancies' 0.5 eV."}}, "run_times": {"this_property": ["Our DFT code, r²SCAN single point (8 atoms, 60 k-points): 8 s on 4 vCPUs (AMD EPYC).", "Our DFT code, HSE06 single point with band energies (8 atoms, 5×5×5 k-mesh, bands at 3 k-points): 2.5 min on 16 vCPUs (AMD EPYC).", "Our DFT code, r²SCAN single point with band energies (8 atoms, 128 k-points, bands at 4 k-points): 13 s on 4 vCPUs (AMD EPYC).", "Our DFT code, r²SCAN DFPT Γ-point phonons, permittivity and Born charges with their ground state (8 atoms, 128 k-points, 432-point k-mesh for the density and further k-points of its own for the field's response): 2.4 min on 16 vCPUs (AMD EPYC).", "pydefect, finite-size charge corrections, 57 runs: 2 to 3 s each on 4 vCPUs (AMD EPYC), summing to 2.1 min.", "Its runs, timed or not, include those on the perfect crystal, and the semilocal search for the defect's structures."]}}